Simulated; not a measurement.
{"formula": "LiBi3O4I2", "space_group": "Amm2", "property": "effective masses", "method": {"name": "r²SCAN without spin–orbit coupling or phonons, as the bare bands' conductivity masses, averaged over each edge's carriers at 300 K", "program": "The DFT code and BoltzTraP2 26.3.1", "known_error": "Without spin–orbit coupling, masses in compounds of Tl, Pb, Bi, Po or At can be far off, and in our tests on two lead chalcogenides were about four times the measured ones or more."}, "notes": ["A carrier's mass is the harmonic mean over directions.", "The distance to the next band is the least at one k-point, among the states within 0.1 eV of the edge.", "Spin–orbit coupling on its heavy atoms can change the masses markedly.", "Values are capped at 50 mₑ. A heavier mass is only rough, and the interpolation's noise can make it far too light.", "Coordinates of k are in the reciprocal axes of the conventional cell.", "The remaining notes are on the crystal's structure and ground state.", "With spin–orbit coupling a gap in r²SCAN is usually too narrow, so it needn't be nearer the real one than the gap without."], "caution": "The crystal's structure or ground state is in some doubt; see the notes after the results.", "structure": {"cell": {"a": 5.593, "b": 5.601, "c": 13.442}, "sites": [["Li", "2a", 0, 0, 0], ["Bi", "2a", 0, 0, 0.3727], ["Bi", "2b", 0.5, 0, 0.5403], ["Bi", "2b", 0.5, 0, 0.8749], ["O", "8f", 0.2536, 0.2456, 0.456], ["I", "2a", 0, 0, 0.7148], ["I", "2b", 0.5, 0, 0.2056]], "relaxed_in": "r²SCAN", "starting_structure": "a calculated one from the Materials Project"}, "values": {"electron_mass_mₑ": 0.58, "electron_masses_by_direction_mₑ": {"along b": 0.37, "along a": 0.52, "along c": 1.8}, "electron_density_of_states_mass_mₑ": 0.9, "effective_density_of_conduction_states_at_300_K_per_cm3": 2.1e+19, "conduction_bottom_at": "zone-boundary point k = (0, 0, 1)", "distance_to_the_next_conduction_band_eV": 0.08, "hole_mass_mₑ": 0.92, "hole_masses_by_direction_mₑ": {"along b": 0.56, "along a": 0.67, "along c": "over 50"}, "hole_density_of_states_mass_mₑ": 2.4, "effective_density_of_valence_states_at_300_K_per_cm3": 9.1e+19, "valence_top_at": "zone-boundary point k = (0.5, 0.5, 0.5)", "distance_to_the_next_valence_band_eV": 0.17}, "ground_state": {"method": "r²SCAN", "program": "dft", "energy_above_hull_meV_per_atom": 0, "magnetic_order": "none"}, "notes_on_the_results": {"notes": ["Holes, whose edge lies at the zone-boundary point k = (0.5, 0.5, 0.5): 0.56 mₑ along b, 0.67 along a and 280 along c, with a harmonic mean of 0.92. Their density-of-states mass, with all bands and valleys, is 2.36 mₑ. At the edge's own wavevector, the next band lies 0.19 eV lower. Among the states within 0.1 eV of the edge, that vertical distance falls to about 0.17 eV.", "The remaining notes are on the crystal's structure and ground state.", "The competing phase LiI in space group P6_3mc has its ions in tetrahedra, and isn't the usual form, which is rock salt.", "Without spin–orbit coupling, a wide gap in r²SCAN of an oxide of Bi is typically within about 10% of the measured edge of absorption."]}, "run_times": {"this_property": ["r²SCAN single point with band energies, 2 runs (10 atoms, 48 k-points): 6 s (bands at 2 k-points) and 11 s (bands at 58 k-points) on 4 vCPUs (AMD EPYC).", "r²SCAN single point with band energies, 5 runs (10 atoms, 48 k-points): from 16 s to 30 s (both of those: bands at 320 k-points) on 16 vCPUs, summing to 1.9 min.", "BoltzTraP2, band interpolation and Boltzmann transport (10 atoms, 4 bands, 783 irreducible k-points): 21 s on 4 vCPUs (AMD EPYC).", "Together these used 33 vCPU-minutes."]}}